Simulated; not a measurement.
{"formula": "Ti3Cr8Al", "space_group": "R3m", "property": "orbital make-up of the electronic states", "method": {"name": "r²SCAN, with Löwdin's projections of the states", "program": "our DFT code", "known_error": "In our tests on 61 crystals, our DFT code and VASP agreed within 0.05 eV on a centre and 1 point on a share nine times in ten, but another choice of orbitals often changes a share by 10 to 60% of itself, and typically moves a centre by 0.1 eV, or by 0.3 for an early metal's d and 0.7 for a metal's p."}, "notes": ["Our DFT code projects the states on free atoms' orbitals, made orthogonal by Löwdin's method, and our own script averages over energy, so counts and shares are approximate.", "A shell's centre is the mean energy of the middle 80% of its filled states, over all its element's atoms, and its marks are the means around their 10% and 90% points. Its count includes its share of the bonds, so a formally empty shell has one too.", "Energies are from the Fermi level, and states are counted down to −17 eV. A shell may have gaps between its marks, so its centre is a mean and needn't be a level. Weight in a distant band can pull a mark far out, and the centre too.", "Densities of states are of both spins, and are converged to about 5%, except beside narrow peaks and in dips. Those at the Fermi level are averaged over about 0.1 eV, so beside a steep edge they take in its tail.", "The rest of the states lies in shells that aren't named, such as most elements' outer s, or in no orbital, as between the atoms. Most metals' empty p shells aren't projected on, so their neighbours' counts and shares take in part of that weight.", "The remaining notes are on the crystal's structure and ground state.", "r²SCAN puts the magnetic metals Cr, Fe and Co too low in energy beside many of their compounds, so one that has been made can seem unstable, most of all where that element is among its competing phases."], "structure": {"cell": {"a": 4.802, "c": 23.561}, "sites": [["Ti", "3a", 0, 0, 0], ["Ti", "3a", 0, 0, 0.1255], ["Ti", "3a", 0, 0, 0.501], ["Cr", "3a", 0, 0, 0.3137], ["Cr", "3a", 0, 0, 0.812], ["Cr", "9b", 0.167, 0.833, 0.3957], ["Cr", "9b", 0.1671, 0.8329, 0.8966], ["Al", "3a", 0, 0, 0.6255]], "relaxed_in": "r²SCAN", "starting_structure": "a calculated one, made by putting other elements into a structure from the Materials Project or the Crystallography Open Database and relaxing it with the learned potential PET-OMat"}, "values": {"filled_shells": {"Ti 3d": {"electrons_per_atom": 2.8, "centre_eV": -1.38, "lower_mark_eV": -3.3, "upper_mark_eV": -0.3}, "Cr 3d": {"electrons_per_atom": 5.2, "centre_eV": -1.8, "lower_mark_eV": -3.4, "upper_mark_eV": -0.5}, "Al 3p": {"electrons_per_atom": 2.4, "centre_eV": -3.0, "lower_mark_eV": -5.0, "upper_mark_eV": -0.9}}, "states_at_the_fermi_level_per_eV_per_atom": 0.74, "mean_states_per_eV_per_atom_in_ranges_from_the_fermi_level": {"−1.5 to 0 eV": 1.43, "−0.3 to 0 eV": 0.89, "0 to 0.3 eV": 0.6, "0 to 1.5 eV": 0.92}, "shares_at_the_fermi_level_percent": {"Cr 3d": 61, "Ti 3d": 26, "Al 3p": 1, "the rest": 12}, "states_at_the_fermi_level_per_eV_per_atom_of_its_element": {"Ti 3d": 0.76, "Cr 3d": 0.68, "Al 3p": 0.096}}, "ground_state": {"method": "r²SCAN", "program": "our DFT code", "energy_above_hull_meV_per_atom": 202, "magnetic_order": "none"}, "notes_on_the_results": {"notes": ["Within 1.5 eV of the Fermi level the density of states, per eV and atom and averaged over about 0.1 eV, is highest (1.97) at −1.20 eV. It stays above half of that from −1.98 to −0.23 eV, which reaches beyond those 1.5 eV. Within 1.5 eV of the Fermi level it is lowest (0.48) at +0.45 eV."]}, "run_times": {"this_property": ["Our DFT code, r²SCAN single point with density of states (12 atoms, 9×9×9 k-mesh, 16×16×16 k-mesh for the density of states): 64 s on 16 vCPUs (AMD EPYC)."]}}